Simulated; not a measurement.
{"formula": "HfTiCo2Cu2Al2", "space_group": "P-4m2", "property": "relaxed structure and formation energy", "method": {"name": "r²SCAN", "program": "dft", "known_error": "On magnetic metals in our tests, it missed measured formation enthalpies by 0.08 eV per atom and volumes by 2% on average. Its competing phases and elements may have used any of our builds. Put on one zero, their energies agreed within 0.13 meV per atom in nine of ten, but about one magnetic run in fifty ended in another state."}, "notes": ["A learned potential took the relaxation's first steps, and DFT finished it. No distortion of lower symmetry was looked for, except any that an order of spins or orbitals brings, so the crystal may be unstable against one.", "The values with spin–orbit coupling rest on a further run, with no atom moved and the spins started along c. All the others leave it out.", "The hull is built from a list of measured and predicted phases of these elements, in the same method. Most of those were relaxed by a learned potential and then loosely by DFT, which in a few left the potential's cell as it was.", "In our tests the cohesive energies of 22 transition metals missed by 0.4 eV per atom on average, and a compound carries its elements' errors in proportion.", "The states at the Fermi level are averaged over about 0.1 eV.", "A label such as Al1 counts that element's sites, in the structure's order.", "Our list of phases has no other structure of this formula, so none was compared.", "r²SCAN puts the magnetic metals Cr, Fe and Co too low in energy beside many of their compounds, so one that has been made can seem unstable, most of all where that element is among its competing phases. In our tests, the formation energies of CoSb, Co₂P, Zr₂Co, HfCo₂, FeGe, FeSi and Cr₃Si lay about 0.1 to 0.2 eV per atom above measured ones, but those of Pt's alloys with Cr or Fe (CrPt₃, FePt, FePt₃ and Fe₃Pt) lay about as far below.", "r²SCAN can give a metal moments that are too large, or that the real one lacks, and can choose the wrong order."], "structure": {"cell": {"a": 4.245, "c": 6.052}, "sites": [["Hf", "1a", 0, 0, 0], ["Ti", "1c", 0.5, 0.5, 0.5], ["Co", "2g", 0, 0.5, 0.2633], ["Cu", "2g", 0, 0.5, 0.7372], ["Al", "1b", 0.5, 0.5, 0], ["Al", "1d", 0, 0, 0.5]], "relaxed_in": "r²SCAN", "before_relaxation": {"source": "a calculated one from the Open Quantum Materials Database", "space_group": "P-4m2", "cell": {"a": 4.249, "c": 6.019}, "sites": [["Hf", "1a", 0, 0, 0], ["Ti", "1c", 0.5, 0.5, 0.5], ["Co", "2g", 0, 0.5, 0.2626], ["Cu", "2g", 0, 0.5, 0.7364], ["Al", "1b", 0.5, 0.5, 0], ["Al", "1d", 0, 0, 0.5]]}}, "values": {"formation_energy_eV_per_atom": -0.411, "energy_above_hull_meV_per_atom": 77, "cohesive_energy_eV_per_atom": 4.85, "band_gap_eV": 0.0, "states_at_fermi_level_per_eV_per_atom": 0.35, "unenhanced_sommerfeld_coefficient_mJ_per_K2_per_mol_of_atoms": 0.82, "density_g_per_cm3": 8.0, "volume_Å3_per_atom": 13.63, "magnetic_order": "antiferromagnetic", "kind_of_order_is_decided_in_this_method": true, "net_moment_μB_per_formula_unit": 0.0, "formation_energy_with_spin_orbit_eV_per_atom": -0.412, "band_gap_with_spin_orbit_eV": 0.0, "states_at_fermi_level_with_spin_orbit_per_eV_per_atom": 0.35, "dimensions_of_bonding": 3, "is_polar": false, "nearest_neighbours_Å": {"Co–Al": 2.56, "Cu–Al": 2.56, "Ti–Co": 2.56, "Ti–Cu": 2.56, "Hf–Cu": 2.65}, "neighbours": {"Hf": "4 Cu at 2.65 Å, 4 Co at 2.65 Å and 6 Al (4 at 3.00 and 2 at 3.03 Å)", "Ti": "4 Co at 2.56 Å, 4 Cu at 2.56 Å and 6 Al (4 at 3.00 and 2 at 3.03 Å)", "Co": "2 Ti at 2.56 Å, 4 Al (2 at 2.56 and 2 at 2.65 Å), 2 Hf at 2.65 Å and 5 Cu (1 at 2.87 and 4 at 3.00 Å)", "Cu": "2 Ti at 2.56 Å, 4 Al (2 at 2.56 and 2 at 2.65 Å), 2 Hf at 2.65 Å and 5 Co (1 at 2.87 and 4 at 3.00 Å)", "Al1": "4 Cu at 2.65 Å, 4 Co at 2.65 Å, 4 Hf at 3.00 Å and 2 Ti at 3.03 Å", "Al2": "4 Co at 2.56 Å, 4 Cu at 2.56 Å, 4 Ti at 3.00 Å and 2 Hf at 3.03 Å"}, "lowest_mixture_of_other_formulas": [{"formula": "Co2TiAl", "space_group": "Fm-3m", "share_of_atoms": 0.5, "formation_energy_eV_per_atom": -0.604, "structure_is_from": "the Materials Project"}, {"formula": "Hf6Cu16Al7", "space_group": "Fm-3m", "share_of_atoms": 0.348, "formation_energy_eV_per_atom": -0.364, "structure_is_by_analogy": true}, {"formula": "HfCuAl", "space_group": "P-62m", "share_of_atoms": 0.123, "formation_energy_eV_per_atom": -0.441, "structure_is_from": "Alexandria"}, {"formula": "Hf7Cu10", "space_group": "Cmce", "share_of_atoms": 0.029, "formation_energy_eV_per_atom": -0.19, "structure_is_from": "the Materials Project"}], "energy_above_that_mixture_meV_per_atom": 77}, "notes_on_the_results": {"notes": ["The formation energy is relative to hcp Hf, ω-Ti (lower in r²SCAN than its usual form), ferromagnetic fcc Co (lower in r²SCAN than its usual form), fcc Cu and fcc Al."]}, "run_times": {"relaxation_and_ground_state": ["The learned potential PET-OMat, first guess at the structure, which DFT may not use (8 atoms): 7 s on 4 vCPUs (AMD EPYC).", "r²SCAN single point, 9 runs: from 9 s (8 atoms, 256 k-points, light settings) to 45 s (16 atoms, 128 k-points, spin-polarised, light settings) on 4 vCPUs (AMD EPYC), summing to 4.3 min.", "r²SCAN single point, 6 runs (spin-polarised): from 18 s (32 atoms, 4×4×4 k-mesh, light settings) to 84 s (32 atoms, 200 k-points) on 16 vCPUs, summing to 3.5 min.", "r²SCAN relaxation, 4 runs (spin-polarised): from 19 s (8 atoms, 384 k-points, 5 steps) to 92 s (32 atoms, 200 k-points, 5 steps) on 16 vCPUs (AMD EPYC), summing to 3.7 min.", "r²SCAN single point with band energies (32 atoms, 200 k-points, bands at 59 k-points, spin-polarised): 2.3 min on 16 vCPUs (AMD EPYC).", "r²SCAN single point with density of states (32 atoms, 75 k-points, 600-point k-mesh for the density of states, spin-polarised): 93 s on 16 vCPUs (AMD EPYC).", "r²SCAN+SOC single point with density of states (32 atoms, 75 k-points, 600-point k-mesh for the density of states): 3.0 min on 16 vCPUs (AMD EPYC).", "Together these used 4.0 vCPU-hours."]}}